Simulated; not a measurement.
{"formula": "Rb2KMg2Cl7", "space_group": "I4/mmm", "property": "Bader charges", "method": {"name": "r²SCAN+rVV10, with Bader's analysis of the density", "program": "our DFT code", "known_error": "In our tests on over 100 crystals, our DFT code's and VASP's mean charges of an element differed by 0.01 e in the median, and by about 0.3 e at most, in perchlorates, where our DFT code's match a calculation with all the electrons."}, "notes": ["A Bader charge is not an oxidation state: in a salt it's usually smaller, and in an alloy it also counts how the atoms share the space.", "Our own script averages the atoms' charges, and gives any maximum of the density on a bond between two like atoms of a non-metal or metalloid to those atoms.", "The remaining notes are on the crystal's structure and ground state.", "The gap of a halide in r²SCAN+rVV10 is typically 25 to 35% too narrow, by our tests."], "values": {"mean_charges_e": {"Rb": 0.87, "K": 0.89, "Mg": 1.74, "Cl": -0.87}, "mean_basin_volumes_Å3": {"Rb": 27.8, "K": 21.7, "Mg": 5.4, "Cl": 32.0}}, "structure": {"cell": {"a": 4.947, "c": 25.855}, "sites": [["Rb", "4e", 0, 0, 0.1821], ["K", "2a", 0, 0, 0], ["Mg", "4e", 0, 0, 0.403], ["Cl", "2b", 0, 0, 0.5], ["Cl", "4e", 0, 0, 0.3075], ["Cl", "8g", 0, 0.5, 0.0931]], "relaxed_in": "r²SCAN+rVV10", "starting_structure": "a calculated one from the Alexandria database"}, "ground_state": {"method": "r²SCAN+rVV10", "program": "our DFT code", "energy_above_hull_meV_per_atom": 10, "magnetic_order": "none"}, "run_times": {"this_property": ["Our DFT code, r²SCAN+rVV10 single point with Bader charges (12 atoms, 128 k-points): 15 s on 4 vCPUs (AMD EPYC)."]}}